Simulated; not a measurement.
{"formula": "Be3Mn4Si3O12S", "space_group": "P-43n", "property": "the elastic constants, and the bulk, shear and Young's moduli", "method": {"name": "small strains, starting from the crystal as relaxed in rVV10", "program": "VASP 6.6.1", "run_in": "rVV10", "as_run": ["VASP strained the relaxed crystal, in rVV10."], "in_general": "The cell is strained slightly along each independent direction, its atoms are relaxed, and the elastic constants are read from the stresses, in the ground state's own method and magnetic order. The moduli are Hill's means for a dense polycrystal at 0 K. They say how a perfect crystal gives at first, and nothing of when it yields or breaks. Our DFT code, VASP or ABINIT gives the forces and stresses, and our own scripts fit the constants to them. Outside our DFT code they also relax the atoms, and they correct VASP's stress for its cutoff."}, "notes": ["VASP strained the relaxed crystal, in rVV10."], "structure": {"cell": {"a": 8.306}, "sites": [["Be", "6c", 0.25, 0.5, 0], ["Mn", "8e", 0.1663, 0.1663, 0.1663], ["Si", "6d", 0.25, 0, 0.5], ["O", "24i", 0.0875, 0.3602, 0.6396], ["S", "2a", 0, 0, 0]], "relaxed_in": "rVV10", "starting_structure": "a calculated one from the Materials Project"}, "values": {"bulk_modulus_in_GPa": 115, "shear_modulus_in_GPa": 42, "Young's_modulus_in_GPa": 112}, "notes_on_the_results": {"notes": ["Elastic constants in GPa (atoms relaxed under strains of about 1%, averaged over magnetic domains): C₁₁ = 157, C₁₂ = 93.5, C₄₄ = 50.4.", "A polycrystal, by Hill's mean: bulk modulus 115 GPa, shear modulus 41.7 GPa, Young's modulus 112 GPa, Poisson's ratio 0.34."]}, "run_times": {"this_calculation": ["The learned potential PET-OMat, finite-difference Hessian to precondition DFT's relaxation, 5 runs (46 atoms): 14 to 25 s each on 4 vCPUs (AMD EPYC), summing to 1.7 min.", "VASP, rVV10 relaxation in a fixed cell for the elastic constants, 5 runs (46 atoms, 36 k-points, spin-polarised): from 12 min (2 steps) to 53 min (4 steps) on 32 vCPUs, summing to 3.2 h.", "Together these used 104 vCPU-hours."]}}